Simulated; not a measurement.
{"formula": "LaCu2As2O4Se2", "space_group": "C2/m", "property": "plasma frequency and Fermi velocity", "method": {"name": "r²SCAN", "program": "The DFT code and BoltzTraP2 26.3.1", "known_error": "In our tests on 28 metals, its plasma frequencies missed the measured ones by 13% in the median and were mostly too high, most of all in the magnets Fe and FeSn, at 1.7 and 2.6 times the measured."}, "notes": ["BoltzTraP2 interpolated the bands from 826 irreducible k-points. The sums over the Fermi surface are at 300 K, without spin–orbit coupling. The plasma frequency is Drude's, unscreened. All electrons are taken to have one mean free path λ, which isn't calculated. Correlations that make electrons heavier are left out."], "caution": "Some of these results are doubtful; see the notes after them.", "structure": {"cell": {"a": 5.833, "b": 5.776, "c": 11.807, "beta": 97.94}, "sites": [["La", "2a", 0, 0, 0], ["Cu", "4h", 0, 0.268, 0.5], ["As", "4i", 0.4664, 0, 0.2037], ["O", "8j", 0.1699, 0.2785, 0.8789], ["Se", "4i", 0.2076, 0, 0.3845]], "relaxed_in": "r²SCAN", "starting_structure": "a calculated one from the Alexandria database"}, "values": {"plasma_frequency_eV": 1.72, "rms_fermi_velocity_1e5_m_per_s": 2.91, "resistivity_times_mean_free_path_1e-16_ohm_m2": 49.1, "lowest_plasma_frequency_eV": 0.09, "highest_plasma_frequency_eV": 2.13, "resistivity_times_mean_free_path_along_best_axis_1e-16_ohm_m2": 32.7, "resistivity_times_mean_free_path_along_worst_axis_1e-16_ohm_m2": null}, "ground_state": {"method": "r²SCAN", "program": "dft", "energy_above_hull_meV_per_atom": 87, "magnetic_order": "none"}, "notes_on_the_results": {"notes": ["The plasma frequency is 2.13 eV along a, 2.07 along b and 0.09 normal to the ab plane, with a root mean square of 1.72. On their own k-mesh, these sums have 0.24 states per eV and atom at the Fermi level.", "The resistivity times λ is 32.7 × 10⁻¹⁶ Ω m² along b, 32.8 along a and 17000 normal to the ab plane, with a harmonic mean of 49.1. A product of over 999 isn't given as a value, since it is only rough, and the k-mesh's noise can make it far too low.", "A plasma frequency under 0.2 eV may be mostly the k-mesh's noise.", "The remaining notes are on the crystal's structure and ground state.", "The ground state's Fermi level lies about 0.5 eV below a gap of about 1.0 eV, with 1 hole between them for every 11 atoms."]}, "run_times": {"this_property": ["r²SCAN single point with band energies, 5 runs (11 atoms, 256 k-points): from 12 s (bands at 113 k-points) to 27 s (bands at 826 k-points) on 16 vCPUs (AMD EPYC), summing to 96 s.", "BoltzTraP2, band interpolation and Boltzmann transport, 3 runs (11 atoms, 4 bands): from 3 s (113 irreducible k-points) to 4 s (826 irreducible k-points) on 4 vCPUs (AMD EPYC), summing to 10 s.", "Together these used 26 vCPU-minutes."]}}